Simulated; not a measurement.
{"formula": "Mg3SeS2", "space_group": "Immm", "property": "point defect", "of": {"defect": "F on Se's site"}, "method": {"name": "HSE06 supercell at one k-point, with the atoms held where r²SCAN left them after a search in PBEsol, and corrected for its size", "program": "VASP 6.6.1, with our DFT code for the band gap and the permittivities, and pydefect 0.10.1 for the correction", "known_error": "Twenty donors' levels were 0.13 eV from measured ones on average, but the eight deeper than 0.1 eV were 0.3 off and the worst 1.2."}, "notes": ["Charges from +1 to −1 were calculated, in a supercell of 54 atoms whose images lie 11.2 Å apart. There, at one mean-value k-point, away from Γ, VASP relaxed eleven defect structures with PBEsol, and then, with r²SCAN, the best at each charge that the defect held. A relaxation stops, often at its first step in the second functional, once it is predicted to gain under 4 meV more in the first or 8 meV in the second, and that gain is counted. One that runs out of steps may have up to 50 meV left. The size correction (after Kumagai and Oba) uses a static permittivity of 15.5 to 17.0 by axis.", "Only the nearest neighbours are listed, so longer bonds may be left out.", "The remaining notes are on the crystal's structure and ground state.", "The gap in r²SCAN is typically 20 to 30% too narrow, by our tests."], "caution": "Some of these results are doubtful; see the notes after them.", "structure": {"cell": {"a": 3.74, "b": 5.302, "c": 11.236}, "sites": [["Mg", "2a", 0, 0, 0], ["Mg", "4i", 0, 0, 0.3254], ["Se", "2d", 0.5, 0, 0.5], ["S", "4j", 0.5, 0, 0.1665]], "relaxed_in": "r²SCAN", "starting_structure": "a calculated one from the Alexandria database"}, "values": {"host_band_gap_eV": 3.22, "stable_charges": [1, 0], "further_charges_may_be_stable": true, "transition_levels": [{"charges": "+1/0", "above_valence_band_eV": null, "below_conduction_band_eV": null}]}, "ground_state": {"method": "r²SCAN", "program": "our DFT code", "energy_above_hull_meV_per_atom": 15, "magnetic_order": "none"}, "notes_on_the_results": {"notes": ["VASP then ran HSE06 on three of the defect's structures and on the perfect cell, with the atoms held. Those are the states that were stable in r²SCAN or might become so, and the hybrid hasn't tested any other charge. The valence-band top is the perfect cell's highest level, moved by r²SCAN's step from its k-point to the true top, and the gap of 3.2 eV is HSE06's by our DFT code.", "A carrier that is widely spread in r²SCAN isn't shown to be localised in the hybrid. In so small a cell its exchange with itself and the size correction then make its level too deep, so that isn't settled.", "A charge of −1 isn't counted, since its last carriers may belong to the host, and stay near the defect only in so small a cell. But it may be a real state of the defect.", "As the Fermi level rises through the gap, the defect's charge seems to go from +1 to 0, then −1. (+1/0) isn't settled, and came out 3.11 eV above the valence-band top and 0.11 eV below the conduction-band bottom. (0/−1) isn't settled, and came out 3.17 eV above the valence-band top and 0.05 eV below the conduction-band bottom.", "Counting from the valence-band top, the study from r²SCAN's energies, in the same gap, has (+1/0) not settled; (0/−1) not settled. Not all of that study's levels are settled.", "At a charge of +1, it has 3 Mg at 2.13 to 2.19 Å, where Se had 6 Mg at 2.65 to 2.71 Å (of which 3 Mg are now 3.33 to 3.45 Å away), and lies 0.8 Å off the site. At a charge of 0, with one unpaired electron and 69% of the atoms' spin on three Mg, one F and three S, it has 3 Mg at 2.09 Å, where Se had 6 Mg at 2.65 to 2.71 Å (of which 3 Mg are now 3.31 to 3.45 Å away), and lies 1.0 Å off the site. At a charge of −1, it has 3 Mg at 2.04 Å, where Se had 6 Mg at 2.65 to 2.71 Å (of which 3 Mg are now 3.21 to 3.37 Å away), and lies 1.2 Å off the site.", "At a charge of 0 the structure wasn't relaxed in the hybrid, and may spread the electron too far in so polar a crystal, so its level may be deeper.", "HSE06 often makes so wide a gap too narrow, by a few tenths of an eV or, in the widest, by over 2 eV, so levels may lie further from one edge or both than is given, and one just inside the true gap may be missed."]}, "run_times": {"this_property": ["Our DFT code, r²SCAN single point (6 atoms, 72 k-points): 7 s on 4 vCPUs (AMD EPYC).", "Our DFT code, HSE06 single point with band energies (6 atoms, 72 k-points, bands at 1 k-point): 22 s on 16 vCPUs (AMD EPYC).", "Our DFT code, r²SCAN single point with band energies (6 atoms, 243 k-points, bands at 4 k-points): 10 s on 4 vCPUs (AMD EPYC).", "Our DFT code, r²SCAN DFPT Γ-point phonons, permittivity and Born charges with their ground state (6 atoms, 135 k-points, further k-points of its own for the field's response): 13 s on 16 vCPUs (AMD EPYC).", "pydefect, finite-size charge corrections, 15 runs: 2 to 3 s each on 4 vCPUs, summing to 34 s.", "Its runs, timed or not, include those on the perfect crystal, and the semilocal search for the defect's structures."]}}